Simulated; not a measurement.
{"formula": "BaH2At", "space_group": "Fmmm", "property": "spin–orbit splittings at the band edges", "method": {"name": "r²SCAN with spin–orbit coupling", "program": "dft", "known_error": "In our tests on 11 semiconductors with no atom heavier than tellurium, r²SCAN's split-off energies were typically 5% under the measured ones (in Carrier and Wei, arXiv:cond-mat/0403409), while its gaps are usually too narrow, and its spin splittings have had only one test against measurement (Sakano et al., arXiv:1205.3005)."}, "notes": ["The bands, and so the gap, were made self-consistent with spin–orbit coupling, with no atom moved.", "The crystal has an inversion, which with time reversal keeps every level twofold, so no band's spins are split.", "Coordinates of k are in the reciprocal axes of the conventional cell.", "The remaining notes are on the crystal's structure and ground state.", "Nearly all the compounds of At from which the hull is built are copies of like elements' compounds, so a missing competing phase is likelier than usual.", "Spin–orbit coupling, left out unless a result names it, is strong in At. In our r²SCAN tests it raised four astatides' formation energies by 0.2 eV per At atom, lowered KAtF₄'s by as much, and narrowed the astatides' gaps by up to 0.9 eV.", "The gap in r²SCAN+rVV10 is typically 20 to 30% too narrow, by our tests.", "With spin–orbit coupling a gap in r²SCAN+rVV10 is usually too narrow, so it needn't be nearer the real one than the gap without."], "structure": {"cell": {"a": 6.571, "b": 6.587, "c": 19.809}, "sites": [["Ba", "8i", 0, 0, 0.1832], ["H", "8f", 0.25, 0.25, 0.25], ["H", "8g", 0.057, 0, 0], ["At", "8i", 0, 0, 0.3945]], "relaxed_in": "r²SCAN+rVV10", "starting_structure": "a guess, made by putting other elements into another crystal's structure, with its cell estimated from like compounds, by learned potentials and a fit to DFT's volumes"}, "values": {"r²SCAN_gap_without_the_coupling_eV": 3.28, "r²SCAN_gap_with_the_coupling_eV": 2.87, "valence_top_at": "near k = (0.08, 0.08, 1)", "conduction_bottom_at": "Γ", "valence_spin_splitting_meV": 0, "valence_spin_splitting_coefficient_α_eV_Å": 0, "conduction_spin_splitting_meV": 0, "conduction_spin_splitting_coefficient_α_eV_Å": 0}, "ground_state": {"method": "r²SCAN+rVV10", "program": "dft", "energy_above_hull_meV_per_atom": 25, "magnetic_order": "none"}, "notes_on_the_results": {"notes": ["Without the coupling, neither edge is a threefold level that lies clear of the other bands, so no split-off energy is given.", "The remaining notes are on the crystal's structure and ground state.", "The crystal's relaxation began in space group Cm with 8 atoms in the primitive cell, and ended within 0.03 Å of the higher symmetry of space group Fmmm."]}, "run_times": {"this_property": ["r²SCAN single point, 2 runs (8 atoms): 14 s (48 k-points) and 35 s (180 k-points) on 4 vCPUs (Intel Xeon).", "r²SCAN single point with band energies, 3 runs (8 atoms, 48 k-points): from 13 s (bands at 15 k-points) to 45 s (bands at 105 k-points) on 4 vCPUs (Intel Xeon), summing to 90 s.", "r²SCAN+SOC single point with band energies (8 atoms, 48 k-points, with a search for the band edges over many further k-points): 59 s on 16 vCPUs (AMD EPYC).", "Together these used 25 vCPU-minutes."]}}